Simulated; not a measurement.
{"formula": "Na3SmBr6", "space_group": "R-3", "property": "electronic permittivity and Born charges", "method": {"name": "HSE06 perturbation theory, with the ions held, on the structure from r²SCAN+rVV10", "program": "our DFT code", "known_error": "In our tests of HSE06 on 19 crystals without moments, the electronic permittivity was typically 2% from the measured one, and at worst 35% too low, but no tested crystal had 4f in the core."}, "notes": ["The indices and the reflectance, at normal incidence, hold well below the gap and above the vibrations, and the polarisability is by Clausius and Mossotti's relation. A single permittivity is a mean over directions, and the single index and the reflectance follow from the mean electronic permittivity. The principal indices are listed lowest first, and the birefringence is their spread.", "Tensors have x along a and y in the plane of a and b, and a Born tensor is that of the atom at its site's listed position, with a row for each direction of the field. An element's sites are numbered in the structure's order.", "The structure's stability wasn't tested in HSE06.", "The remaining notes are on the crystal's structure and ground state.", "Sm is calculated as trivalent, with its 4f electrons held in the core, so their moment and levels are left out. Its PAW file is pslibrary's, regenerated with an added f projector that was set by agreement with VASP.", "Sm's empty 4f level may really lie below the conduction band, and narrow the gap.", "The gap in r²SCAN+rVV10 is usually too narrow, unless a real 4f level lies inside it."], "caution": "Some of these results are doubtful; see the notes after them.", "values": {"electronic_permittivity": 2.89, "refractive_index": 1.7, "principal_refractive_indices": [1.686, 1.686, 1.729], "birefringence": 0.043, "reflectance_below_the_gap": 0.067, "electronic_polarisability_Å3_per_formula_unit": 28.6, "electronic_permittivity_tensor": [[2.84, 0, 0], [0, 2.84, 0], [0, 0, 2.99]], "born_charges_e": [{"site": "Na1", "mean": 1.24, "tensor": [[1.25, -0.17, 0], [0.17, 1.25, 0], [0, 0, 1.22]]}, {"site": "Na2", "mean": 1.14, "tensor": [[1.12, 0.1, 0], [-0.1, 1.12, 0], [0, 0, 1.18]]}, {"site": "Sm", "mean": 3.62, "tensor": [[3.37, 0.01, 0], [-0.01, 3.37, 0], [0, 0, 4.1]]}, {"site": "Br", "mean": -1.19, "tensor": [[-0.98, -0.29, 0.34], [-0.28, -1.3, 0.5], [0.33, 0.51, -1.28]]}]}, "structure": {"cell": {"a": 7.297, "c": 20.157}, "sites": [["Na", "3a", 0, 0, 0], ["Na", "6c", 0, 0, 0.3116], ["Sm", "3b", 0, 0, 0.5], ["Br", "18f", 0.0137, 0.3646, 0.252]], "relaxed_in": "r²SCAN+rVV10", "starting_structure": "a calculated one from the Open Quantum Materials Database"}, "ground_state": {"method": "r²SCAN+rVV10", "program": "our DFT code", "energy_above_hull_meV_per_atom": 38, "magnetic_order_without_4f_moments": "none"}, "notes_on_the_results": {"notes": ["The field's k-mesh was a little too coarse. So HSE06's response is corrected by two thirds of the change that r²SCAN shows from that mesh to a converged one, since HSE06's electronic permittivity changed by about that share in our tests. Uncorrected, the mean electronic permittivity is 2.86.", "The remaining notes are on the crystal's structure and ground state.", "Another structure of this formula, one built by analogy with a form of Na₃GdBr₆, in space group R3, lies 13 meV per atom below the crystal."]}, "run_times": {"this_property": ["Our DFT code, HSE06 single point (10 atoms, 2×2×2 k-mesh): 20 s on 16 vCPUs (AMD EPYC).", "Our DFT code, HSE06 DFPT permittivity and Born charges with their ground state (10 atoms, 2×2×2 k-mesh): 3.5 min on 16 vCPUs (AMD EPYC).", "Our DFT code, r²SCAN DFPT permittivity and Born charges with their ground state (10 atoms, 2×2×2 k-mesh): 49 s on 4 vCPUs (AMD EPYC).", "Our DFT code, r²SCAN DFPT permittivity and Born charges with their ground state (10 atoms, 50 k-points, 72-point k-mesh for the field's response in a reduced basis, 256-point k-mesh for the sum of the electric susceptibility): 1.9 min on 16 vCPUs (AMD EPYC).", "Together these used 94 vCPU-minutes."]}}